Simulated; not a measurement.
{"formula": "LiSr3FeO6", "space_group": "R-3c", "property": "magnetic ground state among collinear orders", "method": {"name": "r²SCAN+U (U = 2.5 eV on Fe)", "program": "dft", "known_error": "On oxides and halides with a U in our tests, it told rightly whether a magnet has a net moment or is an antiferromagnet in 158 of 184, missed measured ordered moments by 0.3 μB on average, and gave an order to 10 of 11 that really have none. Its competing phases and elements may have used any of our builds. Put on one zero, their energies agreed within 0.13 meV per atom in nine of ten, but about one magnetic run in fifty ended in another state."}, "notes": ["The moments are spins alone, and a site's is that within a sphere whose radius is about 0.4 of its atom's shortest bond.", "In our tests on oxides, the gap in r²SCAN with a U missed measured ones by 0.5 eV on average, and was about as often too wide as too narrow."], "caution": "Some of these results are doubtful; see the notes after them.", "values": {"magnetic_order": "antiferromagnetic", "kind_of_order_is_decided_in_this_method": true, "net_moment_μB_per_formula_unit": 0.0, "site_moments_μB": {"Fe": [2.75, -2.75]}, "list_of_orders": [{"order": "the ground state's order (spins opposed in all of the Fe–Fe pairs at 5.46 Å, all at 5.78 Å and none at 6.58 Å)", "energy_meV_per_magnetic_atom": -5.0}, {"order": "spins opposed in all of the Fe–Fe pairs at 5.46 Å, 1/3 at 5.78 Å and 2/3 at 6.58 Å", "energy_meV_per_magnetic_atom": -2.7}, {"order": "spins opposed in half of the Fe–Fe pairs at 5.46 Å, half at 5.78 Å and 1/3 at 6.58 Å", "energy_meV_per_magnetic_atom": -2.0}, {"order": "spins opposed in half of the Fe–Fe pairs at 5.46 Å, half at 5.78 Å and all at 6.58 Å", "energy_meV_per_magnetic_atom": -0.9}, {"order": "parallel spins", "energy_meV_per_magnetic_atom": 0}]}, "structure": {"cell": {"a": 9.501, "c": 10.916}, "sites": [["Li", "6a", 0, 0, 0.25], ["Sr", "18e", 0.3598, 0, 0.25], ["Fe", "6b", 0, 0, 0], ["O", "36f", 0.0194, 0.1684, 0.3974]], "relaxed_in": "r²SCAN+U (U = 2.5 eV on Fe)", "starting_structure": "a guess, made by putting other elements into another crystal's structure, and relaxing or resizing it with learned potentials"}, "ground_state": {"method": "r²SCAN+U", "program": "dft", "energy_above_hull_meV_per_atom": 0}, "notes_on_the_results": {"notes": ["By their coarse meshes of k-points, the list's energies can be several meV off.", "Spins are opposed in all of the Fe–Fe pairs at 5.46 Å and in all at 5.78 Å. The spins form alternating (101) layers, 3.3 Å apart.", "This is the lowest state found from 12 collinear starts. The list's distances and energies, per Fe, are from rougher runs with fewer k-points, on the structure relaxed from parallel spins. With the full k-points, and relaxed only where that promised a gain, this state lies 4.9 meV per Fe below parallel spins. Relaxing this order promised next to no gain, so its structure is the one to which the parallel start relaxed. The list leaves out further states, from −0.1 up."]}}